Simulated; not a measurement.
{"formula": "C4H4N2NiO10V4", "space_group": "Cmcm", "property": "magnetic ground state among collinear orders", "method": {"name": "r²SCAN+rVV10", "program": "dft", "known_error": "On insulators without a U in our tests, it told rightly whether a magnet has a net moment or is an antiferromagnet in 124 of 135, missed measured ordered moments by 0.4 μB on average, and gave an order to 9 of 22 that really have none. Its competing phases and elements may have used any of our builds. Put on one zero, their energies agreed within 0.13 meV per atom in nine of ten, but about one magnetic run in fifty ended in another state."}, "notes": ["The moments are spins alone, and a site's is that within a sphere whose radius is about 0.4 of its atom's shortest bond.", "A label such as O1 counts that element's sites, in the structure's order.", "Without a U, the gap in r²SCAN+rVV10 of a compound with moments on an open d shell can be several times too narrow."], "caution": "Some of these results are doubtful; see the notes after them.", "structure": {"cell": {"a": 14.051, "b": 6.81, "c": 11.488}, "sites": [["Ni", "4c", 0, 0.1926, 0.25], ["V", "16h", 0.2102, 0.1378, 0.1052], ["C", "8f", 0, 0.2062, 0.6503], ["C", "8f", 0, 0.4093, 0.651], ["O", "8g", 0.245, 0.6154, 0.25], ["O", "16h", 0.0981, 0.1928, 0.1242], ["O", "16h", 0.2208, 0.1322, 0.5693], ["N", "4c", 0, 0.4901, 0.25], ["N", "4c", 0, 0.8942, 0.25], ["H", "8f", 0, 0.1246, 0.5695], ["H", "8f", 0, 0.4957, 0.5727]], "relaxed_in": "r²SCAN+rVV10", "starting_structure": "a measured one from the Crystallography Open Database"}, "values": {"magnetic_order": "ferromagnetic", "kind_of_order_is_decided_in_this_method": true, "net_moment_μB_per_formula_unit": 4.0, "magnetisation_T": 0.17, "site_moments_μB": {"Ni": 1.57, "V": 0.44, "O1": -0.1, "N1": 0.04, "N2": 0.03}, "list_of_orders": [{"order": "parallel spins", "energy_meV_per_magnetic_atom": 0}, {"order": "spins opposed in 1/4 of the V–V pairs at 3.06 Å and half at 3.58 Å", "energy_meV_per_magnetic_atom": 1.1}, {"order": "spins opposed in half of the V–V pairs at 3.06 Å and none at 3.58 Å", "energy_meV_per_magnetic_atom": 1.2}, {"order": "spins opposed in half of the V–V pairs at 3.06 Å and half at 3.58 Å", "energy_meV_per_magnetic_atom": 1.7}, {"order": "spins opposed in half of the V–V pairs at 3.06 Å and all at 3.58 Å", "energy_meV_per_magnetic_atom": 3.5}, {"order": "Ni opposed to V", "energy_meV_per_magnetic_atom": 7.3}]}, "ground_state": {"method": "r²SCAN+rVV10", "program": "dft", "energy_above_hull_meV_per_atom": 118}, "notes_on_the_results": {"notes": ["By their coarse meshes of k-points, the list's energies can be several meV off.", "The pairs that O bridges at over 140° are V–O–V at 3.58 Å (143°).", "This is the lowest state found from 19 collinear starts. The list's distances and energies, per Ni or V atom, are from rougher runs with fewer k-points, on the structure relaxed from parallel spins. With the full k-points, and relaxed only where that promised a gain, the best other state lies 1.1 meV per Ni or V atom higher. The list leaves out further states, from +2.2 up."]}}